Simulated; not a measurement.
{"formula": "AgSe2O5", "space_group": "Pbcn", "property": "band gap", "method": {"name": "HSE06, without phonons or spin–orbit coupling", "program": "dft", "known_error": "We have no test on such magnets, and in our tests on 44 magnetic insulators of 3d metals HSE06 missed the measured gap by 0.7 eV on average."}, "notes": ["Whether the gap is direct is judged in the zone of the magnetic cell, which is twice as large as the crystal's primitive cell and folds its bands.", "The remaining notes are on the crystal's structure and ground state.", "r²SCAN can choose the wrong magnetic order, or give one to a crystal that really has none."], "caution": "The crystal's structure or ground state is in some doubt; see the notes after the results.", "values": {"band_gap_eV": 1.55, "gap_type": "indirect", "least_direct_gap_eV": 1.62, "sizes_of_the_largest_moments_within_atomic_spheres_μB": {"Ag": 0.52}}, "structure": {"cell": {"a": 6.705, "b": 11.457, "c": 6.344}, "sites": [["Ag", "4c", 0, 0.0671, 0.25], ["Se", "8d", 0.1243, 0.3453, 0.0355], ["O", "4c", 0, 0.4255, 0.25], ["O", "8d", 0.1715, 0.0644, 0.5314], ["O", "8d", 0.2091, 0.228, 0.1589]], "relaxed_in": "r²SCAN", "starting_structure": "a calculated one from the Alexandria database"}, "ground_state": {"method": "r²SCAN", "program": "dft", "energy_above_hull_meV_per_atom": 47, "band_gap_eV": 0.35, "magnetic_order": "antiferromagnetic"}, "notes_on_the_results": {"notes": ["The remaining notes are on the crystal's structure and ground state.", "Another structure of this formula, one built by analogy with a form of CuSe₂O₅, in space group C2/c, lies 43 meV per atom below the crystal."]}, "run_times": {"this_property": ["HSE06 single point with band energies (64 atoms, 4 k-points, bands at 9 k-points, spin-polarised): 4.3 min on 32 vCPUs (Intel Xeon)."]}}